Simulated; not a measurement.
{"step": "Ir(hfac)(CO)2* + O* → Ir(CF3C(O)CC(CF3)O)(CO)2* + OH*", "abbreviations": {"hfac": "hexafluoroacetylacetonate, C5HO2F6"}, "face": "Ir(211)", "about": "Part of a network of reactions for the thermal atomic layer deposition of Ir on itself. The slab was cut from the crystal at rev-vdW-DF2's lattice (a = 3.859 Å), and is 8.5 Å thick, with its lowest 50% of atoms held. It has (111) terraces three atoms wide, between (100) steps. In rev-vdW-DF2's tests of this slab with Cl, CO and an adatom, a finer k-mesh than the energies' moved an energy of adsorption by up to 0.008 eV (0.4%), a wider cell (where the site was the same) by 0.009 eV (0.5%), and more held layers by 0.02 eV (1.2%), where the percentages are of those energies' mean size.", "method": "Plane-wave PAW DFT in our DFT code. rev-vdW-DF2 made the structures and vibrations, from starts that learned potentials proposed, and r²SCAN+rVV10, optB88-vdW and RPBE are single points on those structures. optB88-vdW is close kin to rev-vdW-DF2, so their agreement shows little, and RPBE has no dispersion, so it binds large fragments too weakly. A star marks what is adsorbed. Each fragment is alone in its cell on a clean face, where a film that grows is crowded and rough. Energies are electronic, with no zero-point energy unless they say so. The slab is Ir120, with its lowest 60 atoms held, in a cell of 1.82 nm² by 27.5 Å, with a dipole correction. Its k-mesh is 2×2 shifted for structures and 2×2 shifted for energies, which are extrapolated from a Gaussian smearing of 0.2 eV. Each energy had a search for lower electronic states. rev-vdW-DF2's also tested for a magnet, and the other methods have spin only where it found one. Wavenumbers are with the slab held still, so by the reduced mass the stretch of a bond to one of its atoms is too low, by up to about half where that atom is much the lighter. Reactants and products are each at their lowest found, and apart, from runs that aren't among those timed here. For a metal complex that any cycle doses, a whole silane, H2, O2, O3 and N2O, that is only among the forms in which it lands from the gas. Atoms count as bonded within 1.22 times the sum of their covalent radii plus 0.1 Å, and hollows of different stacking aren't told apart.", "search": "The learned potential PET-MAD began 18 scans and 40 guesses with the bonds half made, and refined the lowest, which it also tried at 24 other places. Another learned potential climbed from 32 copies of the lowest tops. DFT tried 3 of the lowest paths, and a lower one may exist. Moves between sites and conformers are taken to be faster than the step. One calculator jumped between all these structures, which is the likely cause of any warning on its trajectory's energy.", "known_errors": ["Against 15 barriers of small molecules on Ru, Rh, Ir and NiAl, derived from measurements (three are those of functionals that match molecular beams, one of them RPBE), the mean absolute error was 0.41 eV (46% of the mean size) in rev-vdW-DF2, 0.50 (55%) in r²SCAN+rVV10, 0.35 (39%) in optB88-vdW and 0.16 (18%) in RPBE. On average rev-vdW-DF2 put the 7 from the gas 0.56 eV (77%) too low, the 5 splittings on the surface 0.29 eV (31%) too low and the 3 recombinations 0.28 eV (22%) too high. In rev-vdW-DF2, 29 differences between them of over 0.2 eV (0.87 on average) were 58% off, and 86% had the right sign. So rev-vdW-DF2 missed our pass mark (0.2 eV and 25%, with differences under 50% off and 85% right in sign). RPBE met it. Trends between faces are barely tested. No measured case had a halogen, a precursor or a large ligand, or was on Mo or a silicide.", "In all 26 whole reactions that were checked against tabulated enthalpies (of metal halides, carbonyls and RuO₄), all four methods put the way from the gaseous precursor to the film too far uphill, by a mean 1.6 to 1.9 eV a molecule (47% to 57% of the mean size). Their spread doesn't show this error, and how it's shared among the steps is unknown.", "A random 162 steps were searched again on PET-MAD alone, about three times as hard and from another seed. In rev-vdW-DF2 its top was over 0.1 eV lower (about 14% of a typical barrier) in 24, and that much higher in 11. Only 10 of the lower ones were converged saddles that lead to the products, and those were at most 0.5 eV lower.", "As a test of the program alone, VASP made r²SCAN+rVV10 single points on the same structures for 1099 steps of smaller fragments without spin. Its barriers differed from our DFT code's by a mean 0.004 eV (0.6% of their mean size), and by at most 0.03."], "outcome": "The top is a saddle that was converged on DFT's forces, with a negative curvature along its mode. DFT relaxations from its two sides gave the structures before and after it. Those could stop at 0.05 eV/Å, so either may be a shelf and no true minimum.", "top_above_the_reactants_eV": {"rev-vdW-DF2": 2.21, "r²SCAN+rVV10": 2.29, "optB88-vdW": 2.23, "RPBE": 2.06, "range": "0.23 eV, 10% of their mean size (0.08 eV without RPBE)"}, "reaction_energy_eV": {"rev-vdW-DF2": 0.16, "r²SCAN+rVV10": 0.13, "optB88-vdW": 0.23, "RPBE": 0.12, "range": "0.11 eV, 69% of their mean size (0.10 eV without RPBE)", "signs": "agree"}, "rates": {"about": "By transition-state theory, at kT/h over the highest in free energy of the top and the two sides, with no tunnelling, diffusion or count of equivalent paths. Where two fragments meet, a constant is per site, and is to be multiplied by both coverages. The adsorbate's atoms vibrate harmonically on a rigid slab, with imaginary modes and those under 50 cm⁻¹ raised to that, which understates the entropy of what is loosely bound.", "°C": [200, 300, 400], "forward": {"rev-vdW-DF2_zero_point_change_to_the_top_eV": -0.12, "rev-vdW-DF2_prefactor_over_the_top_at_300_°C_per_s": "9.2e+12", "log10_rate_constant_per_s": {"rev-vdW-DF2": [-9.4, -5.5, -2.7], "r²SCAN+rVV10": [-10.3, -6.2, -3.3], "optB88-vdW": [-9.6, -5.6, -2.8], "RPBE": [-7.7, -4.1, -1.5], "range": [2.6, 2.1, 1.8], "range_without_RPBE": [0.9, 0.7, 0.6]}}, "backward": {"rev-vdW-DF2_zero_point_change_to_the_top_eV": -0.14, "rev-vdW-DF2_prefactor_over_the_top_at_300_°C_per_s": "6.1e+12", "log10_rate_constant_per_s": {"rev-vdW-DF2": [-7.7, -4.1, -1.5], "r²SCAN+rVV10": [-8.8, -5.0, -2.4], "optB88-vdW": [-7.1, -3.6, -1.1], "RPBE": [-6.4, -3.1, -0.7], "range": [2.4, 1.9, 1.7], "range_without_RPBE": [1.7, 1.4, 1.3]}}}, "in_rev-vdW-DF2": {"apart": {"Ir(hfac)(CO)2*": "Ir to 5 Ir; C to 1 Ir (×4); O to 1 Ir", "O*": "O to 2 Ir", "Ir(CF3C(O)CC(CF3)O)(CO)2*": "Ir to 5 Ir; C to 1 Ir (×3); O to 1 Ir (×2)", "OH*": "O to 2 Ir"}, "along_the_path": {"before": {"eV_against_the_top_on_the_structures_mesh": -1.42, "parting_C8–H9_Å": 1.1, "forming_H9–O20_Å": 2.37, "bonded": "Ir to 4 Ir; C to 1 Ir (×3); O to 1 Ir (×2); O to 2 Ir"}, "top": {"eV_against_the_top_on_the_structures_mesh": 0.0, "parting_C8–H9_Å": 1.33, "forming_H9–O20_Å": 1.3, "bonded": "Ir to 4 Ir; C to 1 Ir (×2); O to 1 Ir; O to 2 Ir"}, "after": {"eV_against_the_top_on_the_structures_mesh": -1.01, "parting_C8–H9_Å": 2.48, "forming_H9–O20_Å": 0.98, "bonded": "Ir to 4 Ir; C to 1 Ir (×2); O to 1 Ir (×2); O to 2 Ir"}}, "at_the_top": {"bonds_to_the_slab_Å": {"Ir1–Ir(s)": [2.63, 2.68, 2.83, 2.9], "C4–Ir(s)": [1.99], "O6–Ir(s)": [2.08], "C8–Ir(s)": [2.15], "O20–Ir(s)": [1.94, 2.14]}, "own_bonds_Å": {"Ir1–C2": 1.85, "C2–O3": 1.16, "Ir1–C4": 2.06, "C4–O5": 1.18, "O6–C7": 1.26, "C7–C8": 1.45, "C8–H9": 1.33, "C8–C10": 1.42, "Ir1–O11": 2.24, "C10–O11": 1.27, "C10–C12": 1.55, "C12–F13": 1.35, "C12–F14": 1.35, "C12–F15": 1.35, "C7–C16": 1.54, "C16–F17": 1.35, "C16–F18": 1.34, "C16–F19": 1.35}, "bader_charge_e": -1.16, "bader_charges_e": {"Ir1": 0.45, "C2": 0.98, "O3": -1.07, "C4": 0.83, "O5": -1.07, "O6": -1.03, "C7": 0.87, "C8": -0.27, "C10": 0.83, "O11": -1.08, "C12": 1.76, "F13": -0.61, "F14": -0.62, "F15": -0.63, "C16": 1.79, "F17": -0.61, "F18": -0.61, "F19": -0.62, "O20": -0.84}, "work_function_eV": {"clean": 5.53, "with_it": 5.71}, "d_band_centre_of_the_bonded_atoms_when_clean_eV": -2.0, "largest_move_of_a_slab_atom_Å": 0.16, "wavenumbers_cm-1": "1375i 23 36 46 52 60 63 70 71 91 96 104 113 122 134 157 169 182 206 220 237 251 269 305 336 346 385 387 396 427 439 470 484 488 497 506 520 554 570 610 615 686 695 717 763 845 1054 1066 1087 1105 1118 1144 1174 1232 1312 1330 1417 1478 1794 2001", "structure_Å": "Ir1 0.00 0.00 1.14; C2 -0.72 -0.85 2.62; O3 -1.25 -1.31 3.54; C4 -1.11 1.66 1.65; O5 -0.98 2.46 2.52; O6 5.73 -2.77 2.10; C7 5.22 -1.79 2.70; C8 4.31 -0.83 2.09; H9 4.73 0.42 2.14; C10 2.92 -0.82 2.36; O11 2.12 0.04 1.86; C12 2.29 -1.90 3.28; F13 1.62 -1.32 4.29; F14 3.21 -2.73 3.82; F15 1.43 -2.67 2.57; C16 5.78 -1.53 4.12; F17 6.94 -0.85 4.00; F18 6.02 -2.68 4.77; F19 4.93 -0.78 4.85; O20 5.25 1.33 1.36; Ir(s) 0.63 -1.21 -1.34; Ir(s) 0.08 1.50 -1.33; Ir(s) -1.67 -1.69 0.01; Ir(s) -2.20 1.10 0.09; Ir(s) 5.48 -3.01 0.05; Ir(s) 4.94 -0.37 0.09; Ir(s) 4.36 2.48 0.09"}}, "notes": ["Whatever has over nine atoms other than H is in a wider cell than the rest. Each energy is taken against its own cell's clean slab."], "run_times": ["a search for a fragment's poses with the learned potential PET-MAD (139 atoms): 3,022 s on 16 vCPUs (AMD EPYC).", "a search for a step's saddles with the learned potential PET-MAD (140 atoms): 3,462 s on 16 vCPUs (AMD EPYC).", "rev-vdW-DF2 search for a saddle and its ends in our DFT code, with the learned potential PET-MAD choosing the steps, 3 runs (140 atoms): 2,407 to 5,518 s each on 16 vCPUs (AMD EPYC, Intel Xeon).", "rev-vdW-DF2 relaxation of a slab in our DFT code (120 atoms): 117 s on 16 vCPUs (AMD EPYC).", "rev-vdW-DF2 single point on a slab in our DFT code, with a search for lower electronic states, 3 runs (120 to 140 atoms): 104 to 699 s each on 16 vCPUs (AMD EPYC).", "r²SCAN+rVV10 single point on a slab in our DFT code, with a search for lower electronic states, 2 runs (120 to 140 atoms): 311 to 391 s each on 16 vCPUs (AMD EPYC).", "optB88-vdW single point on a slab in our DFT code, with a search for lower electronic states, 2 runs (120 to 140 atoms): 120 to 133 s each on 16 vCPUs (AMD EPYC).", "RPBE single point on a slab in our DFT code, with a search for lower electronic states, 2 runs (120 to 140 atoms): 76 to 115 s each on 16 vCPUs (AMD EPYC).", "searches for saddles and their ends with a learned potential, and not DFT (140 atoms): 29 s on one shared H100.", "rev-vdW-DF2 relaxation of a held top in our DFT code, with the learned potential PET-MAD choosing the steps (140 atoms): 348 s on 16 vCPUs (AMD EPYC).", "rev-vdW-DF2 force constants of an adsorbate by finite differences in our DFT code, 4 runs (140 atoms): 1,624 to 3,767 s each on 16 vCPUs (AMD EPYC, Intel Xeon)."]}